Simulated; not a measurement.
{"molecule": "SeH(NH2)", "what": "The cross section and rate for the ionisation of amidohydridoselenium by electrons, with its polarisability, in the gas", "formula": "H3NSe", "ligands": {"NH2": "amido"}, "about": "Each species is calculated as one molecule in vacuum, in its lowest form found. Molecules are chosen to fill series, and some have never been made.", "series": ["The ions of MH(NH2), in the gas", "The ions of Se(NH2)X, in the gas", "The ions of SeHX, in the gas", "The ions of SeH₂₋ₙ(NH2)ₙ, in the gas"], "method": {"structure": "The lowest form found of the neutral, a singlet, from starts that the learned potential OrbMol-v2 proposed. It was relaxed in ωB97X-D3(BJ), in PySCF.", "cross_section": "The binary-encounter-Bethe (BEB) model of Kim and Rudd (Phys. Rev. A 50, 3954), a formula with no fitted constant, on the binding and kinetic energies of Hartree–Fock orbitals from PySCF 2.15.1. Those are in def2-TZVP. The level with the largest share (95%) of the orbital that ωB97X-D3(BJ)'s ion lacks is moved to ωB97M-V's vertical ionisation energy, as is any that lies above that, and the others keep Hartree–Fock's energies, which are often too deep. The rates depend strongly on those levels, so they're rougher than the peak. It's the total over all the ions that a collision gives, but leaves out excitation followed by autoionisation. Orbitals of like energies are listed together. Atoms beyond Ne have that basis uncontracted, and SBKJC core potentials, after Huo and Kim (Chem. Phys. Lett. 319, 576). Ionisation from those cores is left out.", "on_G₀W₀'s_levels": "The same sum, on ωB97X-D3(BJ)'s orbitals in that basis, with their binding energies from PySCF's G₀W₀ (density-fitted, by analytic continuation), and with no level moved. Each estimates a band of the photoelectron spectrum, without spin–orbit coupling, though beyond about 20 eV a real band often breaks up into satellites. Levels that DFT puts deeper than 40 eV only keep DFT's energies, and are marked so. A level's make-up is Löwdin's, in the free atoms' orbitals.", "dipole_and_polarisability": "ωB97M-V without its VV10 term, in PySCF, with all electrons in x2c-TZVPPall and diffuse functions. The polarisability is the electronic part alone, from the dipole in small static fields."}, "checks_against_measurements": ["On 13 measured peak cross sections of main-group molecules (etchants, CO2 and halides of Si, Ga, Ge and Sn), BEB on Hartree–Fock's levels is off by a mean of 1.54 Å² (20.6%), and it misses the limits that were set beforehand (20% in values, 50% in their differences, and 85% of those with the right sign). Its mean signed error is -9.8%, and its largest is 3.71 Å². Its differences between related molecules are 38% off, and 10 of the 11 that are clearly not zero have the right sign. On those 13, BEB on G₀W₀'s levels is off by 22.7%, and misses the limits too. On 7 more (alcohols, oxides of nitrogen and C2H2), which are too few to judge, the two are off by 12.5% and 20.6%, or 16.1% and 19.5% with a rough value for SiMe4.", "The rates, and the cross sections away from the peak, aren't checked.", "On 240 measured photoelectron bands up to 20 eV, of 50 small closed-shell molecules with no metal (matched in order), G₀W₀ is off by a mean of 0.24 eV (1.6%) and at most 1.0 eV, which passes the limit of 3% that was set beforehand. On 58 measured first bands of closed shells, many with heavy atoms, G₀W₀ is off by a mean of 0.15 eV (1.3%) and at most 0.5 eV, which passes the limit of 3% that was set beforehand. Radicals' aren't checked.", "On 16 measured polarisabilities (of hydrides, halides, three metallocenes and OsO4), ωB97M-V is off by a mean of 0.31 Å³ (3.6%), which passes the limit of 6% that was set beforehand, as do its trends. It had no case like this one, so this counts as unchecked."], "vertical_ionisation_energy_eV": {"ωB97M-V": 9.29, "PBE0-D3(BJ)": 9.26, "r²SCAN-D4": 9.24, "B2GP-PLYP-D3(BJ)": 9.27, "CCSD(T)": 9.35}, "Hartree–Fock_orbitals_[binding_eV,kinetic_eV,electrons]": [[9.4, 16.7, 2, "moved to the ionisation energy"], [11.4, 36.5, 2], [13.0, 25.7, 2], [16.1, 27.6, 2], [18.3, 35.0, 2], [24.4, 19.1, 2], [31.8, 44.0, 2], [423.8, 602.0, 2]], "BEB_cross_section_Å²": {"10 eV": 0.157, "12 eV": 0.657, "15 eV": 1.66, "20 eV": 3.24, "30 eV": 5.35, "50 eV": 6.9, "70 eV": 7.09, "100 eV": 6.73, "200 eV": 5.15, "500 eV": 2.94, "1000 eV": 1.76}, "its_peak": {"eV": 66, "Å²": 7.1}, "BEB_rate_coefficient_for_Maxwellian_electrons_m³_per_s": {"kT = 2 eV": {"value": 3.2e-16, "with_the_methods'_highest_and_lowest_ionisation_energies": [3.1e-16, 3.3e-16]}, "kT = 3 eV": {"value": 2.2e-15, "with_the_methods'_highest_and_lowest_ionisation_energies": [2.2e-15, 2.3e-15]}, "kT = 5 eV": {"value": 1.2e-14, "with_the_methods'_highest_and_lowest_ionisation_energies": [1.2e-14, 1.3e-14]}, "kT = 10 eV": {"value": 5.6e-14, "with_the_methods'_highest_and_lowest_ionisation_energies": [5.6e-14, 5.7e-14]}}, "on_G₀W₀'s_levels": {"G₀W₀_levels_[binding_eV,kinetic_eV,electrons,make-up]": [[9.3, 17.1, 2, "96% Se 4p"], [10.6, 40.2, 2, "73% N 2p"], [12.6, 24.0, 2, "53% Se 4p, 27% N 2p"], [15.3, 27.4, 2, "39% N 2p, 33% Se 4p"], [17.2, 35.4, 2, "64% N 2p, 30% H 1s"], [22.0, 21.2, 2, "58% Se 4s"], [27.7, 42.9, 2, "54% N 2s, 24% H 1s"], [392.5, 601.5, 2, "100% N 1s", "DFT's"]], "BEB_cross_section_Å²": {"10 eV": 0.163, "12 eV": 0.757, "15 eV": 1.84, "20 eV": 3.58, "30 eV": 5.85, "50 eV": 7.47, "70 eV": 7.64, "100 eV": 7.22, "200 eV": 5.51, "500 eV": 3.13, "1000 eV": 1.87}, "its_peak": {"eV": 64, "Å²": 7.66}, "BEB_rate_coefficient_for_Maxwellian_electrons_m³_per_s": {"kT = 2 eV": 3.6e-16, "kT = 3 eV": 2.5e-15, "kT = 5 eV": 1.4e-14, "kT = 10 eV": 6.2e-14}, "agreement": "Its first level, at 9.27 eV, is within 1% of ωB97M-V's vertical ionisation energy. Its peak is 8% above that on Hartree–Fock's levels, and its rate at kT = 3 eV is 11% above theirs."}, "in_ωB97M-V": {"dipole_moment_D": 1.74, "mean_polarisability_Å³": 5.91}, "atoms_in_ωB97X-D3(BJ)_Å": "Se 0.000 0.000 0.000; H 0.724 -0.443 1.208; N -1.567 0.606 0.751; H -2.058 -0.134 1.234; H -1.401 1.380 1.380", "run_times": ["ωB97X-D3(BJ) relaxations of a neutral species, with its vibrations, and its single points in four functionals and with spin–orbit coupling, and its ions at that structure, its Hartree–Fock orbitals and its dipole in small fields, in PySCF (5 atoms): 96 s on 4 vCPUs (AMD EPYC).", "ωB97X-D3(BJ) single points of a neutral and its cation, with the neutral's Hartree–Fock orbitals and G0W0 levels, in PySCF (5 atoms): 21 s on 4 vCPUs (AMD EPYC)."]}